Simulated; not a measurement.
{"formula": "NbNi3Ga2", "space_group": "P4/mmm", "property": "optical response and colour of a metal", "method": {"name": "r²SCAN", "program": "dft", "known_error": "In our tests on 21 metals, its reflectance near 633 nm missed the measured one by 4 percentage points in the median, but by 19 to 28 in copper, TiN and AuAl₂, and in an earlier test by 38 in VN."}, "notes": ["The spectrum is that of independent particles, without local fields or spin–orbit coupling. The free electrons' damping isn't calculated, but taken as 0.1 eV. The transitions between bands are smeared by 0.1 eV, and their lifetimes, which would smooth peaks and dips, are left out.", "A reflectance is a flat surface's at normal incidence, and the colour is that of its mirror reflection in daylight. They and ε are means over polarisations. The film is free-standing and has that mean ε, and the sunlight is AM1.5G. The sphere is far smaller than the wavelength, and a value for a range is a mean over photon energy. The dip is the lowest clear local minimum from 390 to 750 nm, and its place is only rough.", "The lowest plasmon is taken as the first energy at which ε₁ rises through zero with an ε₂ under 2, or under 5 if that zero is sharp. The strongest peak of energy loss can lie far higher. Over 8 eV ε₁ often grazes zero, so the plasmon can be many eV wide, and another zero could have counted. Its energy hasn't been tested against measurement."], "structure": {"cell": {"a": 2.836, "c": 9.407}, "sites": [["Nb", "1a", 0, 0, 0], ["Ni", "1d", 0.5, 0.5, 0.5], ["Ni", "2h", 0.5, 0.5, 0.1951], ["Ga", "2g", 0, 0, 0.3426]], "relaxed_in": "r²SCAN", "starting_structure": "a calculated one from the Alexandria database"}, "values": {"unscreened_plasma_energy_of_free_electrons_eV": 6.18, "least_unscreened_plasma_energy_over_polarisations_eV": 4.88, "polarisation_of_plasmon_and_onset": "across c", "lowest_plasmon_eV": 14.89, "interband_onset_eV": null, "reflectance_percent": {"450 nm": 47, "550 nm": 44, "633 nm": 43, "650 nm": 45}, "permittivity_at_633_nm": {"ε1": 0.34, "ε2": 11}, "dip_in_reflectance": {"wavelength_nm": 600, "reflectance_percent": 42}, "interband_ε2": {"0.5 eV": 49, "0.75 eV": 26, "1 eV": 18, "1.25 eV": 17, "1.5 eV": 15, "2 eV": 11, "3 eV": 12, "5 eV": 11}, "colour_CIELAB": {"L*": 72, "a*": -2, "b*": -3, "C*": 4}, "sunlight_absorbed_by_an_opaque_piece_percent": 39, "daylight_through_a_10_nm_film_percent": 32, "width_of_hyperbolic_range_eV": 0.0, "absorption_of_a_small_sphere_in_water_um2_per_um3": {"400 to 700 nm": 17, "700 to 1350 nm": 6.9}, "mean_interband_ε2_from_800_to_2500_nm": 22}, "ground_state": {"method": "r²SCAN", "program": "dft", "energy_above_hull_meV_per_atom": 80, "magnetic_order": "none"}, "notes_on_the_results": {"notes": ["The free electrons' plasma energy is 6.18 eV (6.7 across c and 4.9 along c). The plasmon is given for light polarised across c, where the crystal conducts best. That polarisation's ε₁ first rises through zero at 1.95 eV, but with an ε₂ of 12 that is too damped to count as a plasmon. The lowest zero that is sharp, or has little loss, is the plasmon at 14.89 eV.", "Up to 8 eV, the mean ε₂ of the transitions between bands has a local peak of 16 at 2.5 eV. For light polarised across c, the ε₂ of the transitions between bands is already over 1 at 0.3 eV, the lowest energy that is looked at, so no onset is given. A clear window, in which it stays under 1 just above the plasmon, is looked for only where the plasmon lies under 5 eV.", "At 633 nm, depending on the polarisation, it reflects 46% across c and 38% along c, a contrast of 7 points by the unrounded values.", "Between 0.5 and 5 eV, a small sphere of it in water absorbs with its most prominent peak at 1.85 eV, where its cross-section for each volume is 18 μm² per μm³ and ε is −2.6 + 8.8i for the polarisation that absorbs most. By 5 eV that cross-section has risen further, to 40. The sphere's plasmon needs ε₁ near −3.5 and a small ε₂.", "From 4.62 eV to 5.55 eV, ε₁ is negative for one polarisation and positive for another, and that is the widest of several such stretches. But to count as hyperbolic it has to be larger in size than ε₂ in both, and no such range is 0.05 eV wide. Within that stretch it comes nearest at 5.45 eV, where ε is −2.1 + 11i across c and 3.3 + 16i along c."]}, "run_times": {"this_property": ["r²SCAN single point with independent-particle optics (6 atoms, 726 k-points, 363-point k-mesh for the optics, 94 bands, k·p interpolation between the k-points): 60 s on 4 vCPUs (AMD EPYC)."]}}